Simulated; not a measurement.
{"formula": "AgAl2Se4", "space_group": "I-4", "property": "plasma frequency and Fermi velocity", "method": {"name": "r²SCAN+rVV10", "program": "The DFT code and BoltzTraP2 26.3.1", "known_error": "In our tests on 28 metals, its plasma frequencies missed the measured ones by 13% in the median and were mostly too high, most of all in the magnets Fe and FeSn, at 1.7 and 2.6 times the measured."}, "notes": ["BoltzTraP2 interpolated the bands from 168 irreducible k-points. The sums over the Fermi surface are at 300 K, without spin–orbit coupling. The plasma frequency is Drude's, unscreened. All electrons are taken to have one mean free path λ, which isn't calculated. Correlations that make electrons heavier are left out.", "These are the figures of the magnetic order that is given, and can change much with that order."], "caution": "The crystal's structure or ground state is in some doubt; see the notes after the results.", "values": {"plasma_frequency_eV": 1.22, "rms_fermi_velocity_1e5_m_per_s": 1.69, "resistivity_times_mean_free_path_1e-16_ohm_m2": 63.8, "lowest_plasma_frequency_eV": 1.01, "highest_plasma_frequency_eV": 1.32, "resistivity_times_mean_free_path_along_best_axis_1e-16_ohm_m2": 56.8, "resistivity_times_mean_free_path_along_worst_axis_1e-16_ohm_m2": 84.4, "spin_polarisation_of_current_percent": -56}, "structure": {"cell": {"a": 5.895, "c": 10.08}, "sites": [["Ag", "2a", 0, 0, 0], ["Al", "2b", 0, 0, 0.5], ["Al", "2c", 0, 0.5, 0.25], ["Se", "8g", 0.2365, 0.2316, 0.3642]], "relaxed_in": "r²SCAN+rVV10", "starting_structure": "a calculated one from the Alexandria database"}, "ground_state": {"method": "r²SCAN+rVV10", "program": "dft", "energy_above_hull_meV_per_atom": 96, "magnetic_order": "ferromagnetic", "kind_of_order_is_decided_in_this_method": false}, "notes_on_the_results": {"notes": ["The plasma frequency is 1.32 eV in the ab plane and 1.01 along c, with a root mean square of 1.22.", "The resistivity times λ is 56.8 × 10⁻¹⁶ Ω m² in the ab plane and 84.4 along c, with a harmonic mean of 63.8.", "The mean plasma frequency is 0.58 eV for the majority spin and 1.08 eV for the minority spin, which add in squares. In these sums the two spins have 0.27 and 0.23 states per eV and atom, with root-mean-square velocities of 1.09 and 2.19 × 10⁵ m/s. With one relaxation time, the current's spin polarisation is 56%, in favour of the minority spin.", "The remaining notes are on the crystal's structure and ground state.", "The magnetic order is undecided, since a rougher run with opposed spins, which are slight within the atomic spheres, ended near or below parallel spins and wasn't followed up. DFT often gives a metal weak moments that the real one lacks, so this one's may not be real."]}, "run_times": {"this_property": ["r²SCAN+rVV10 single point with band energies, 3 runs (7 atoms, 576 k-points, spin-polarised): from 20 s (bands at 67 k-points) to 44 s (bands at 320 k-points) on 16 vCPUs (AMD EPYC), summing to 93 s.", "BoltzTraP2, band interpolation and Boltzmann transport, 2 runs (7 atoms, 6 bands): 3 s (67 irreducible k-points) and 3 s (168 irreducible k-points) on 4 vCPUs (Intel Xeon).", "Together these used 25 vCPU-minutes."]}}